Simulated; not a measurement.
{"formula": "CrNbN", "space_group": "P4/nmm", "property": "Bader charges", "method": {"name": "r²SCAN, with Bader's analysis of the density", "program": "our DFT code", "known_error": "In our tests on over 100 crystals, our DFT code's and VASP's mean charges of an element differed by 0.01 e in the median, and by about 0.3 e at most, in perchlorates, where our DFT code's match a calculation with all the electrons."}, "notes": ["A Bader charge is not an oxidation state: in a salt it's usually smaller, and in an alloy it also counts how the atoms share the space.", "Our own script averages the atoms' charges, and gives any maximum of the density on a bond between two like atoms of a non-metal or metalloid to those atoms.", "Electrons between the atoms, as in an electride, count as an atom's unless the density has a maximum there.", "The remaining notes are on the crystal's structure and ground state.", "r²SCAN can give a metal moments that are too large, or that the real one lacks, and can choose the wrong order.", "r²SCAN puts the magnetic metals Cr, Fe and Co too low in energy beside many of their compounds, so this crystal's energy above the hull may be too high."], "values": {"mean_charges_e": {"Cr": 0.14, "Nb": 1.58, "N": -1.73}, "mean_basin_volumes_Å3": {"Cr": 12.2, "Nb": 11.7, "N": 10.0}}, "structure": {"origin_choice": 2, "cell": {"a": 3.027, "c": 7.405}, "sites": [["Cr", "2c", 0.25, 0.25, 0.0894], ["Nb", "2c", 0.25, 0.25, 0.6746], ["N", "2c", 0.25, 0.25, 0.3636]], "relaxed_in": "r²SCAN", "starting_structure": "a measured one from the Crystallography Open Database"}, "ground_state": {"method": "r²SCAN", "program": "our DFT code", "energy_above_hull_meV_per_atom": 70, "magnetic_order": "antiferromagnetic"}, "run_times": {"this_property": ["Our DFT code, r²SCAN single point with Bader charges (12 atoms, 648 k-points, spin-polarised): 17 s on 16 vCPUs (AMD EPYC)."]}}